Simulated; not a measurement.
{"title": "Next cycle's ligand exchange, on α-cristobalite SiO₂(101) with 4.9 single silanols per nm²: first LaCp₃ binds at O–H and loses Cp as CpH; then H₂O replaces the grafted group's Cp with OH, releasing CpH (twice); and in this step Ti(OMe)₄ monomer binds at the grafted group's O–H and loses OMe as MeOH", "sort": "next cycle's ligand exchange", "process": "Steps of this sort occur in a precursor's half-cycle of atomic layer deposition. These molecules and this surface are one of many combinations that were calculated for comparison, and need not be a working process.", "equation": "La–O–H* + Ti(OMe)₄ → La–O–Ti(OMe)₃* + MeOH", "notation": "A star marks what is bound to the surface. The atoms before a grafted atom count the surface's hydrogens that its ligands have taken, and it may be bonded to more. Cp is cyclopentadienyl and OMe is methoxo. Ti(OMe)₄ arrives as a monomer. Such compounds can form dimers or chains, and the energies leave out what it takes to part those.", "surface": "α-cristobalite SiO₂(101) with 4.9 single silanols per nm², carrying the product of O–H* + LaCp₃ → O–La(C₅H₅)₂* + CpH, and then of O–La(C₅H₅)₂* + H₂O → O–La(C₅H₅)(OH)* + CpH, and then of O–La(C₅H₅)(OH)* + H₂O → O–La(OH)₂* + CpH. Its La atom is bonded to two O and two OH of the face's own", "molecules": ["LaCp₃, tris(cyclopentadienyl)lanthanum", "H₂O, water", "Ti(OMe)₄, tetramethoxotitanium", "MeOH, methanol"], "series": [{"series": "on α-cristobalite SiO₂(101) with 4.9 single silanols per nm²: first LaCp₃ binds at O–H and loses Cp as CpH; then H₂O replaces the grafted group's Cp with OH, releasing CpH (twice); and in this step TiL₄ binds at the grafted group's O–H and loses L as HL", "what_changes": "the ligand L", "here": "OMe (monomer)"}, {"series": "on α-cristobalite SiO₂(101) with 4.9 single silanols per nm², at a grafted M–OH: Ti(OMe)₄ monomer binds at O–H and loses OMe as MeOH", "what_changes": "the hydroxide or amide that is grafted beneath", "here": "La(OH)₂"}], "method": {"slab": "The slab was cut from the bulk crystal, with two sheets of tetrahedra. Its lowest layers are held at the bulk's places, and their cut bonds are capped with H. Its top was annealed with the learned potential PET-MAD-S 1.6, and r²SCAN+rVV10 then chose among several forms. The cell has r²SCAN+rVV10's own lattice constants. For this record DFT relaxed all but the 40 held atoms of the slab's 116 (LaSi₃₂H₁₇O₆₆), in a periodic cell of 12.86 by 12.86 Å at 99° (1.63 nm²) that is 27.5 Å high. Any DFT that went into making the slab beforehand, as for its lattice constants, was done in our DFT code, another plane-wave PAW code.", "dft": "Plane-wave PAW DFT in VASP 6.6.1, with a cutoff of 500 eV, the Γ point alone, Gaussian smearing of 0.01 eV and a dipole correction. Each gas is one molecule in a box, at the same cutoff. The PAW datasets are VASP's C_GW_new, H_GW, La_GW, O_GW_new, Si and Ti_sv_GW, whose projectors are applied in real space on slabs. Structures were converged on r²SCAN+rVV10's own forces, to 0.03 eV/Å unless a doubt says otherwise, by our optimiser, in which a learned potential only chooses the next point. Each energy is then a single point from a fresh start, with its total moment held at a whole number. Where a closed shell on a slab had orbitals that polarise easily, or a narrow gap, a start with opposed moments was tried too, and a triplet if that won, if the gap was narrow or, in r²SCAN+rVV10, if one atom had filled and empty levels close together. A molecule with a small gap was tried at other total moments. Other methods began from r²SCAN+rVV10's moments, and on a slab kept an open shell's total. The lowest state is given, and that search can miss a lower one. The values in HSE06-D3(BJ), rev-vdW-DF2 and RPBE are such single points on r²SCAN+rVV10's structures, and not those methods' own minima or saddles. RPBE has no dispersion term, so can put a state that dispersion binds, as it does a large adsorbed molecule, far too high. Short launches in RPBE start each run, seed its spins, and print the charges of r²SCAN+rVV10's orbitals, which they then hold still. Their energies and forces, of which VASP can warn, aren't used.", "search": "Paths were searched with the potential PET-MAD (PET-MAD-S 1.6, learned from r²SCAN without spin), with D3(BJ) added. From 4 choices of reacting atoms it relaxed 224 poses with the bonds half made, tried to climb from 32 of them to saddles, and drove the bonds from 20 other starts, and found 45 paths, repeats included. A second learned potential made 187 further searches for saddles and relaxed 200 poses of the adsorbed gas. 9 of the lowest paths were then tried in DFT. The record gives one that runs downhill from the gas if there is one, and otherwise the lowest, preferring those without side reactions. Each saddle has a negative curvature in DFT, and was followed down on both sides. A lower path, or another reaction altogether, may exist. Any barrier between the gas and the path's start wasn't searched for in DFT.", "zero_point_terms": "They are harmonic, from the vibrations of 14 atoms at and around the reacting bonds, with all the others held. Each is for r²SCAN+rVV10's own states, and needn't suit a method whose value is between others. None is given for a value whose free molecule isn't wholly among those atoms. DFT's are from central differences of 0.03 Å, which soften the turning of an X–H, so that a free H₂'s or HF's reads up to about 200i cm⁻¹. "}, "known_errors": ["This sort of step missed our check against measurements. Against 4 measured apparent activation energies, of silanes with silica's OH and of water with Al–CH₃, with zero-point terms added, r²SCAN+rVV10 was off by 0.27 eV on average (31% of their mean size), and too low in 2. On the same structures the error was 0.26 eV (30%) in HSE06-D3(BJ), 0.28 eV (33%) in rev-vdW-DF2, 0.48 eV (56%) in RPBE. Of 5 differences over 0.3 eV between those cases, r²SCAN+rVV10 had the right sign in 3, and was off by 0.45 eV (55%) on average. One reference was measured in supercritical CO₂, and one is our slope through two measured rates. No barrier of a metal precursor, or on a nitride, was checked. As a rough test of energies, one molecule's ligand exchanges in r²SCAN+rVV10 released this share of a whole cycle's measured heat, which includes the film's condensation: 72% for Al₂O₃. These checks, and any counts of repeated searches, are from calculations in our DFT code, another code. On our DFT code's structures for 81 cases, VASP's barriers and energies differed from that code's by a mean 0.016 eV in r²SCAN+rVV10 (1.4% of their mean size), by 0.009 eV or less in HSE06-D3(BJ) and RPBE (under 1%), and by 0.031 eV in rev-vdW-DF2 (3%). In the 38 quickest of 64 cases that were repeated whole, r²SCAN+rVV10's values differed by a median 0.013 eV (1%). But three of those searches ended with another path or site, and had values up to fourfold, or 1.5 eV, apart.", "In 97 random steps of this kind, searched with one potential, a second search with twice the tries found a path more than 0.1 eV lower, or one with no barrier, in 16, where barriers averaged 0.9 eV. Three slower ones hadn't ended, and neither search can find a mechanism that wasn't among its routes.", "In our DFT code, a finer k-mesh moved barriers and reaction energies by under 0.01 eV on average (under 1%), and by 0.17 eV at most.", "Energies are electronic ones, extrapolated to no smearing, with no zero-point, thermal or entropy terms and no spin–orbit coupling. They hold for this slab and coverage, and the slab's size wasn't varied for this case."], "doubts": ["Some of these results are doubtful; see the notes after them."], "reacting_bonds": {"site_and_mechanism": "at an OH bonded to one La, with that group's own hydrogen", "bonds_to_form": ["H116–O124", "Ti117–O115"], "bonds_to_break": ["O115–H116"], "bonds_free_to_break_or_stay": ["Ti117–O124"]}, "outcome": "One saddle was found on the path. The path's largest rise is from the adsorbed complex to the products apart.", "values": [{"quantity": "barrier", "definition": "The energy of the saddle less that of the adsorbed complex. The path itself starts 0.15 eV above the latter, and no barrier between those two was calculated.", "eV": {"r²SCAN+rVV10": 0.77, "HSE06-D3(BJ)": 0.74, "rev-vdW-DF2": 0.65, "RPBE": 0.48}, "agreement": "The slab's 3 methods with dispersion span 0.12 eV, or 16% of r²SCAN+rVV10's value.", "zero_point_term_to_add_eV": {"r²SCAN+rVV10": -0.08}}, {"quantity": "saddle's energy from the gas", "definition": "The energy of the saddle less that of the reactants apart. It's negative where the saddle lies below the gas's level.", "eV": {"r²SCAN+rVV10": -1.65, "HSE06-D3(BJ)": -1.55, "rev-vdW-DF2": -1.46, "RPBE": -0.07}, "agreement": "The slab's 3 methods with dispersion agree on the sign, and span 0.19 eV, or 12% of r²SCAN+rVV10's value. RPBE, without dispersion, has the same sign as r²SCAN+rVV10."}, {"quantity": "reverse barrier", "definition": "The energy of the saddle less that of the path's end.", "eV": {"r²SCAN+rVV10": 0.24, "HSE06-D3(BJ)": 0.27, "rev-vdW-DF2": 0.21, "RPBE": 0.29}, "agreement": "The slab's 3 methods with dispersion span 0.06 eV, or 25% of r²SCAN+rVV10's value.", "zero_point_term_to_add_eV": {"r²SCAN+rVV10": -0.12}}, {"quantity": "largest rise", "definition": "Each method's own largest rise from one state to a later one, between the reactants and the products, among the states that it calculated. In r²SCAN+rVV10 it's from the adsorbed complex to the products apart.", "eV": {"r²SCAN+rVV10": 1.29, "HSE06-D3(BJ)": 1.08, "rev-vdW-DF2": 1.1, "RPBE": 0.48}, "agreement": "The slab's 3 methods with dispersion span 0.21 eV, or 16% of r²SCAN+rVV10's value.", "zero_point_term_to_add_eV": {"r²SCAN+rVV10": -0.01}}, {"quantity": "adsorption energy", "definition": "The energy of the adsorbed complex less that of the reactants apart. It's negative where the gas binds, before it reacts. Only places near the reacting sites were searched.", "eV": {"r²SCAN+rVV10": -2.43, "HSE06-D3(BJ)": -2.29, "rev-vdW-DF2": -2.12, "RPBE": -0.56}, "agreement": "The slab's 3 methods with dispersion agree on the sign, and span 0.31 eV, or 13% of r²SCAN+rVV10's value. RPBE, without dispersion, has the same sign as r²SCAN+rVV10."}, {"quantity": "reaction energy", "definition": "The energy of the products apart less that of the reactants apart. It's negative where the step releases energy. The surface after was relaxed from this path's end, and may not be in its lowest form.", "eV": {"r²SCAN+rVV10": -1.14, "HSE06-D3(BJ)": -1.21, "rev-vdW-DF2": -1.02, "RPBE": -0.18}, "agreement": "The slab's 3 methods with dispersion agree on the sign, and span 0.19 eV, or 17% of r²SCAN+rVV10's value. RPBE, without dispersion, has the same sign as r²SCAN+rVV10."}, {"quantity": "reaction energy to the lowest product found", "definition": "The same equation's energy, to the lowest product of a separate search over sites and conformers, which a learned potential proposed and DFT relaxed. No path to that product was calculated. This case's series take this value. Its route or site, before it relaxed: from another case's search, with the protons on and beside the graft free to move. In it O98 is bonded to Si74 and La112; H102 is bonded to O113; O105 is bonded to Si81, Ti117 and La112; H109 is bonded to O115; O113 is bonded to H114, H102 and La112; H114 is bonded to O113; O115 is bonded to H109, Ti117 and La112; Ti117 is bonded to O129, O134, O124, O115 and O105.", "eV": {"r²SCAN+rVV10": -1.56, "HSE06-D3(BJ)": -1.53, "rev-vdW-DF2": -1.32, "RPBE": -0.26}, "agreement": "The slab's 3 methods with dispersion agree on the sign, and span 0.24 eV, or 15% of r²SCAN+rVV10's value. RPBE, without dispersion, has the same sign as r²SCAN+rVV10."}, {"quantity": "reaction energy before anything leaves", "definition": "The energy of the path's end less that of the reactants apart.", "eV": {"r²SCAN+rVV10": -1.89, "HSE06-D3(BJ)": -1.82, "rev-vdW-DF2": -1.68, "RPBE": -0.36}, "agreement": "The slab's 3 methods with dispersion agree on the sign, and span 0.21 eV, or 11% of r²SCAN+rVV10's value. RPBE, without dispersion, has the same sign as r²SCAN+rVV10."}, {"quantity": "desorption energy of what leaves", "definition": "The energy of the products apart less that of the path's end. It includes the surface's relaxation afterwards, and no barrier to it was searched for.", "eV": {"r²SCAN+rVV10": 0.75, "HSE06-D3(BJ)": 0.61, "rev-vdW-DF2": 0.66, "RPBE": 0.18}, "agreement": "The slab's 3 methods with dispersion agree on the sign, and span 0.14 eV, or 19% of r²SCAN+rVV10's value. RPBE, without dispersion, has the same sign as r²SCAN+rVV10.", "zero_point_term_to_add_eV": {"r²SCAN+rVV10": -0.05}}], "rate_constants": {"about": "log₁₀ of rates in s⁻¹ over one saddle at one site, by harmonic transition-state theory. Each takes its method's energies, and r²SCAN+rVV10's quantum vibrations of the atoms that the zero-point terms cover, with those under 50 cm⁻¹ raised to that. The spread is that of the methods with dispersion. It isn't the whole error, since tunnelling, other paths, anharmonic motion and the other atoms' entropy are left out. None is given where a barrier is too low for the theory, or from a molecule that the method binds by under 3kT. They haven't been checked against measurements, and aren't rates of growth or etching.", "tables": [{"of": "From the adsorbed complex over the saddle. The molecule can desorb instead, so this doesn't rank gases by how readily they react. The products lie above this saddle, so the whole step can be far slower.", "rates": [{"celsius": 100, "log10_per_second": {"r²SCAN+rVV10": 3.1, "HSE06-D3(BJ)": 3.6, "rev-vdW-DF2": 4.7, "RPBE": 7.0}, "spread_in_decades": 1.6}, {"celsius": 200, "log10_per_second": {"r²SCAN+rVV10": 5.1, "HSE06-D3(BJ)": 5.5, "rev-vdW-DF2": 6.4, "RPBE": 8.2}, "spread_in_decades": 1.3}, {"celsius": 300, "log10_per_second": {"r²SCAN+rVV10": 6.4, "HSE06-D3(BJ)": 6.7, "rev-vdW-DF2": 7.5, "RPBE": 9.0}, "spread_in_decades": 1.1}, {"celsius": 400, "log10_per_second": {"r²SCAN+rVV10": 7.3, "HSE06-D3(BJ)": 7.6, "rev-vdW-DF2": 8.2, "RPBE": 9.5}, "spread_in_decades": 0.9}]}, {"of": "Backwards from the path's end over the saddle. The molecule can desorb instead, so this doesn't rank gases by how readily they react.", "rates": [{"celsius": 100, "log10_per_second": {"r²SCAN+rVV10": 10.3, "HSE06-D3(BJ)": 9.8, "rev-vdW-DF2": 10.6, "RPBE": 9.6}, "spread_in_decades": 0.8}, {"celsius": 200, "log10_per_second": {"r²SCAN+rVV10": 10.7, "HSE06-D3(BJ)": 10.3, "rev-vdW-DF2": 10.9, "RPBE": 10.1}, "spread_in_decades": 0.6}, {"celsius": 300, "log10_per_second": {"r²SCAN+rVV10": 10.9, "HSE06-D3(BJ)": 10.6, "rev-vdW-DF2": 11.1, "RPBE": null}, "spread_in_decades": 0.5}, {"celsius": 400, "log10_per_second": {"r²SCAN+rVV10": 11.1, "HSE06-D3(BJ)": 10.8, "rev-vdW-DF2": 11.2, "RPBE": null}, "spread_in_decades": 0.4}]}]}, "notes": ["In the search for the lowest product the protons around the graft could move. So its bridging O usually keeps an H, with a neighbouring group having lost one instead, and the graft can gain a further bond to the surface. The equation shows neither.", "HSE06-D3(BJ)'s exact exchange is on VASP's coarser grid (PRECFOCK = Fast). "], "states": {"about": "All of these are r²SCAN+rVV10's, unless a key names another method. An atom's number is its place in the cell, and a bonded neighbour is any atom within about 1.3 times the sum of the covalent radii, which at a saddle can be a mere contact. Energies count from the surface before the step, with any arriving gas far away. An imaginary wavenumber is from DFT's curvature along a direction that the optimiser's model gave, so its size is roughly a lower limit. Stiff vibrations are the harmonic ones above 1300 cm⁻¹, of the atoms around the reacting bonds alone. A slab's gap and edges are those of the whole thin slab at its k-points, surface states and underside included, so they aren't the material's own. Where a molecule has no bound empty level, its LUMO is a state of its box. The dipole is the whole cell's, and is positive where its positive end is on top. Bader's charges are from VASP's smooth valence density, in basins that critic2 found, and in tests lay up to 0.23 e from those of our DFT code (about 6% of Si's, and 10% of H's). ", "in_order": [{"state": "the surface before the step", "is": "a minimum", "lengths_Å": {"O115–H116": 0.96}, "stiff_vibrations_per_cm": [2875, 3188, 3855], "bonded_neighbours_Å": {"O115": "H116 0.96, La112 2.24", "H116": "O115 0.96"}, "bader_charges_e": {"O115": -1.36, "H116": 0.64}, "gap_eV": {"r²SCAN+rVV10": 5.7, "HSE06-D3(BJ)": 6.73}, "band_edges_from_the_vacuum_eV": {"r²SCAN+rVV10": {"highest_filled": -7.07, "lowest_empty": -1.37}, "HSE06-D3(BJ)": {"highest_filled": -7.96, "lowest_empty": -1.23}}, "dipole_e_Å": 0.16}, {"state": "the arriving gas", "is": "a molecule of TiC₄H₁₂O₄", "lengths_Å": {"Ti117–O124": 1.8}, "stiff_vibrations_per_cm": [1463, 1479, 1481, 2975, 3043, 3049], "bonded_neighbours_Å": {"Ti117": "O129 1.80, O134 1.80, O119 1.80, O124 1.80", "O124": "C123 1.40, Ti117 1.80"}, "bader_charges_e": {"Ti117": 2.24, "O124": -1.16}, "homo_lumo_gap_eV": {"r²SCAN+rVV10": 4.83, "HSE06-D3(BJ)": 6.11}}, {"state": "the adsorbed complex", "is": "a minimum off the path, the lowest that was found with the gas whole, which may lie at another site", "energy_eV": -2.43, "lengths_Å": {"Ti117–O124": 1.89, "Ti117–O115": 1.93, "O119–La112": 2.42}, "bonded_neighbours_Å": {"La112": "O113 2.25, O106 2.29, O119 2.42, O115 2.52, O98 2.59, O105 2.68, O78 2.88, H102 2.61", "O115": "H116 0.96, Ti117 1.93, La112 2.52", "Ti117": "O129 1.81, O134 1.86, O124 1.89, O115 1.93, O119 2.02", "O119": "C118 1.42, Ti117 2.02, La112 2.42", "O124": "C123 1.42, Ti117 1.89"}, "bader_charges_e": {"La112": 2.26, "O115": -1.29, "Ti117": 2.29, "O119": -1.23, "O124": -1.17, "sum over the atoms from the gas": -0.05}, "gap_eV": {"r²SCAN+rVV10": 3.99, "HSE06-D3(BJ)": 5.35}, "dipole_e_Å": 0.5, "other_bonds_since_the_reactants": "La112–O119 formed"}, {"state": "the path's start", "is": "a minimum", "energy_eV": -2.28, "lengths_Å": {"H116–O124": 2.47, "Ti117–O115": 1.97, "O115–H116": 0.96, "Ti117–O124": 1.91}, "other_bonds_since_the_reactants": "La112–O129 formed, and H109–La112 parted"}, {"state": "the saddle", "is": "a saddle", "energy_eV": -1.65, "lengths_Å": {"H116–O124": 1.2, "Ti117–O115": 1.87, "O115–H116": 1.22, "Ti117–O124": 2.18}, "angles_deg": {"O115–H116–O124": 144, "Ti117–O124–H116": 67, "H116–O115–Ti117": 80, "O124–Ti117–O115": 69}, "imaginary_wavenumber_per_cm": 913, "bonded_neighbours_Å": {"O115": "H116 1.22, Ti117 1.87, La112 2.34", "H116": "O124 1.20, O115 1.22, Ti117 2.05", "Ti117": "O134 1.79, O119 1.81, O115 1.87, O129 1.95, O124 2.18, H116 2.05", "O124": "H116 1.20, C123 1.43, Ti117 2.18"}, "bader_charges_e": {"O115": -1.24, "H116": 0.64, "Ti117": 2.24, "O124": -1.23}, "gap_eV": {"r²SCAN+rVV10": 4.47, "HSE06-D3(BJ)": 5.83}, "dipole_e_Å": 0.44, "other_bonds_since_the_reactants": "La112–O129 formed, and H109–La112 parted"}, {"state": "the path's end", "is": "a minimum", "energy_eV": -1.89, "lengths_Å": {"H116–O124": 0.97, "Ti117–O115": 1.76, "O115–H116": 2.11, "Ti117–O124": 2.3}, "bonded_neighbours_Å": {"O115": "Ti117 1.76, La112 2.30", "H116": "O124 0.97", "Ti117": "O115 1.76, O134 1.81, O119 1.84, O129 1.95, O124 2.30", "O124": "H116 0.97, C123 1.44, Ti117 2.30"}, "bader_charges_e": {"O115": -1.15, "H116": 0.68, "Ti117": 2.21, "O124": -1.23}, "gap_eV": {"r²SCAN+rVV10": 4.67, "HSE06-D3(BJ)": 6.02}, "dipole_e_Å": 0.33, "other_bonds_since_the_reactants": "La112–O129 formed, and H109–La112 parted"}, {"state": "the surface after the step", "is": "a minimum", "lengths_Å": {"Ti117–O115": 1.71}, "stiff_vibrations_per_cm": [3048, 3608], "bonded_neighbours_Å": {"O115": "Ti117 1.71, La112 2.36", "Ti117": "O115 1.71, O119 1.80, O134 1.87, O129 1.91"}, "bader_charges_e": {"O115": -1.08, "Ti117": 2.17}, "gap_eV": {"r²SCAN+rVV10": 4.95, "HSE06-D3(BJ)": 6.26}, "band_edges_from_the_vacuum_eV": {"r²SCAN+rVV10": {"highest_filled": -6.65, "lowest_empty": -1.7}, "HSE06-D3(BJ)": {"highest_filled": -7.47, "lowest_empty": -1.22}}, "dipole_e_Å": 0.52, "other_bonds_since_the_reactants": "La112–O129 formed, and H109–La112 parted"}, {"state": "the leaving gas", "is": "a molecule of CH₄O", "lengths_Å": {"H116–O124": 0.96}, "stiff_vibrations_per_cm": [1368, 1465, 1488, 1501, 2979, 3032, 3110, 3803], "bonded_neighbours_Å": {"H116": "O124 0.96", "O124": "H116 0.96, C123 1.42"}, "bader_charges_e": {"H116": 0.61, "O124": -1.17}, "homo_lumo_gap_eV": {"r²SCAN+rVV10": 6.38, "HSE06-D3(BJ)": 7.05}}]}, "structures": {"about": "Positions in Å of the reacting groups and the atoms that hold them, with the vacuum along +z. The slab is periodic in its plane, so two bonded atoms may be printed a cell apart. The minima and saddles are r²SCAN+rVV10's.", "the path's start": "La112 4.72 0.50 15.18; O115 6.80 1.77 15.11; H116 7.52 1.83 14.47; Ti117 6.89 3.03 16.61; C118 7.68 1.44 18.98; O119 7.56 2.63 18.24; H120 7.72 1.68 20.05; H121 6.82 0.78 18.80; H122 8.60 0.90 18.72; C123 9.77 2.95 15.93; O124 8.53 3.63 15.83; H125 10.57 3.60 15.56; H126 9.78 2.02 15.34; H127 9.97 2.70 16.98; C128 4.39 2.32 18.07; O129 5.23 1.91 17.01; H130 3.60 1.58 18.23; H131 3.93 3.29 17.85; H132 4.96 2.42 19.00; C133 5.61 5.61 15.75; O134 6.05 4.61 16.63; H135 4.67 5.33 15.27; H136 6.35 5.80 14.97; H137 5.45 6.54 16.31", "the saddle": "La112 4.69 0.49 15.16; O115 6.68 1.71 15.21; H116 7.75 2.28 15.05; Ti117 6.68 2.83 16.70; C118 7.98 1.35 18.94; O119 7.54 2.49 18.25; H120 8.18 1.61 19.99; H121 7.22 0.56 18.92; H122 8.91 0.96 18.50; C123 9.75 2.56 15.89; O124 8.49 3.11 15.51; H125 10.48 2.73 15.10; H126 9.67 1.48 16.05; H127 10.10 3.04 16.81; C128 4.18 2.38 18.18; O129 5.01 1.93 17.12; H130 3.32 1.71 18.28; H131 3.81 3.39 17.98; H132 4.73 2.38 19.12; C133 5.68 5.53 15.75; O134 6.17 4.55 16.63; H135 4.73 5.21 15.30; H136 6.40 5.71 14.95; H137 5.51 6.46 16.30", "the path's end": "La112 4.69 0.49 15.18; O115 6.68 1.64 15.12; H116 8.70 2.21 14.92; Ti117 6.86 2.60 16.58; C118 7.99 0.68 18.52; O119 7.81 1.98 18.02; H120 8.42 0.73 19.53; H121 7.03 0.14 18.58; H122 8.67 0.09 17.89; C123 10.19 2.85 16.10; O124 8.86 2.95 15.53; H125 10.92 2.68 15.31; H126 10.21 2.05 16.84; H127 10.38 3.81 16.59; C128 4.52 2.26 18.36; O129 5.14 1.87 17.15; H130 3.63 1.65 18.54; H131 4.22 3.31 18.31; H132 5.22 2.14 19.20; C133 5.87 5.36 15.81; O134 6.52 4.38 16.59; H135 4.87 5.02 15.49; H136 6.45 5.59 14.91; H137 5.75 6.28 16.40"}, "notes_on_the_results": {"doubts": ["The prepared hydroxide is metastable. "]}, "run_times": ["search for the lowest product with the learned potential PET-MAD and D3(BJ), 4 runs (127 to 143 atoms): 445 to 735 s each on 16 vCPUs (AMD EPYC).", "first guesses at the step's saddles with the learned potential PET-MAD and D3(BJ), 4 runs (127 to 143 atoms): 414 to 854 s each on 16 vCPUs (AMD EPYC).", "relaxations with a learned potential, and not DFT, 5 runs (116 to 137 atoms): 30 to 76 s each on one shared H100.", "checks of the proposed structures with the learned potential PET-MAD and D3(BJ), 5 runs (127 to 143 atoms): 70 to 573 s each on 8 vCPUs (AMD EPYC, Intel Xeon).", "r²SCAN+rVV10 relaxation in VASP, with the learned potential PET-MAD choosing the steps (112 atoms): 765 s on 16 vCPUs (AMD EPYC).", "r²SCAN+rVV10 single point in VASP, after a rough start in RPBE, 30 runs (112 to 137 atoms): 249 to 1,825 s each on 32 vCPUs (AMD EPYC, Intel Xeon).", "r²SCAN+rVV10 relaxation of a molecule in VASP, with the learned potential PET-MAD choosing the steps, 5 runs (3 to 31 atoms): 65 to 6,990 s each on 8 vCPUs (AMD EPYC, Intel Xeon).", "r²SCAN+rVV10 single point of a molecule in VASP, after a rough start in RPBE, 5 runs (3 to 31 atoms): 86 to 717 s each on 8 vCPUs (AMD EPYC, Intel Xeon).", "r²SCAN+rVV10 relaxation in VASP, with the learned potential PET-MAD choosing the steps, 26 runs (116 to 137 atoms): 411 to 2,958 s each on 32 vCPUs (AMD EPYC, Intel Xeon).", "search for the step's paths with the learned potential PET-MAD and D3(BJ) (137 atoms): 4,673 s on 16 vCPUs (Intel Xeon).", "searches for saddles and their ends with a learned potential, and not DFT, 3 runs (137 atoms): 28 to 254 s each on one shared H100.", "turning groups about their bonds, with no energies: 4 s on 4 vCPUs (AMD EPYC).", "r²SCAN+rVV10 search for saddles and their ends in VASP, with the learned potential PET-MAD choosing the steps (137 atoms): 17,077 s on 32 vCPUs (AMD EPYC).", "relaxations with the learned potential PET-MAD and D3(BJ), 2 runs (131 atoms): 90 to 283 s each on 16 vCPUs (Intel Xeon).", "rev-vdW-DF2 single point in VASP, after a rough start in RPBE, 6 runs (116 to 137 atoms): 357 to 1,384 s each on 16 vCPUs (AMD EPYC, Intel Xeon).", "RPBE single point in VASP, after a rough start in RPBE, 6 runs (116 to 137 atoms): 515 to 1,089 s each on 16 vCPUs (AMD EPYC, Intel Xeon).", "HSE06-D3(BJ) single point in VASP, after a rough start in RPBE, 6 runs (116 to 137 atoms): 505 to 14,613 s each on 32 vCPUs (AMD EPYC, Intel Xeon).", "rev-vdW-DF2 single point of a molecule in VASP, after a rough start in RPBE, 2 runs (6 to 21 atoms): 36 to 176 s each on 8 vCPUs (AMD EPYC, Intel Xeon).", "RPBE single point of a molecule in VASP, after a rough start in RPBE, 2 runs (6 to 21 atoms): 24 to 66 s each on 8 vCPUs (AMD EPYC, Intel Xeon).", "HSE06-D3(BJ) single point of a molecule in VASP, after a rough start in RPBE, 2 runs (6 to 21 atoms): 27 to 141 s each on 8 vCPUs (Intel Xeon).", "r²SCAN+rVV10 force constants by finite differences in VASP, 5 runs (116 to 137 atoms): 4,012 to 17,357 s each on 32 vCPUs (AMD EPYC, Intel Xeon).", "r²SCAN+rVV10 force constants by finite differences in VASP, 2 runs (6 to 21 atoms): 987 to 5,525 s each on 8 vCPUs (AMD EPYC, Intel Xeon)."]}